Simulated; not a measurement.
{"formula": "ScNi", "space_group": "Pm-3m", "property": "an error bar on a formation energy", "method": {"name": "BEEF-vdW's ensemble, starting from the crystal as relaxed in r²SCAN", "program": "VASP 6.6.1", "settings": {"compare": "elements"}, "run_in": "BEEF-vdW", "as_run": ["Energies in BEEF-vdW, by VASP. Each spread is one standard deviation over its ensemble of functionals, with the structures and densities held.", "The crystal was relaxed again in BEEF-vdW, without spin, as its ground state had no moments, and its volume grew by 2.9%."], "by_quantity": ["formation energy: BEEF-vdW, with its ensemble's spread"], "in_general": "The crystal, its elements and competing phases are relaxed in BEEF-vdW, which has an ensemble of variants (Wellendorff et al., 2012). All variants are GGAs with the same dispersion, so their spread misses shared errors. Of our 124 nonmagnetic compounds, 65% had a measured enthalpy within one spread. BEEF-vdW's formation enthalpies averaged 0.18 eV per atom too shallow for insulators, 0.12 for carbides, nitrides and borides, and about right for intermetallics. VASP gives the energies, their parts, forces and stresses, and ASE makes the ensemble's members from the parts. Our own scripts step the structures to their minima, take differences between phases, and work out the members' spread and shares."}, "notes": ["Energies in BEEF-vdW, by VASP. Each spread is one standard deviation over its ensemble of functionals, with the structures and densities held.", "It wasn't set against any competing phase."], "values": {"formation_energy_in_BEEF-vdW_in_eV_per_atom": -0.532, "spread_of_the_formation_energy_over_BEEF-vdW's_ensemble_in_eV_per_atom": 0.1}, "structure": {"cell": {"a": 3.146}, "sites": [["Sc", "1a", 0, 0, 0], ["Ni", "1b", 0.5, 0.5, 0.5]], "relaxed_in": "r²SCAN", "starting_structure": "a measured one from the Crystallography Open Database"}, "notes_on_the_results": {"notes": ["The crystal was relaxed again in BEEF-vdW, without spin, as its ground state had no moments, and its volume grew by 2.9%.", "Formation energy: −0.532 eV per atom, with a spread of 0.100, from hcp Sc (space group P6_3/mmc, ferromagnetic in BEEF-vdW, unlike the real metal) and ferromagnetic fcc Ni (space group Fm-3m)."], "on_the_method": {"uncertainty_of_the_calculation": {"formation energy": "0.1 eV per atom"}}}, "run_times": {"this_calculation": ["VASP, BEEF-vdW single point (2 atoms, 128 k-points, light settings): 14 s on 16 vCPUs (AMD EPYC).", "The learned potential PET-OMat, finite-difference Hessian to precondition DFT's relaxation, 2 runs (2 atoms): 7 to 10 s each on 4 vCPUs (AMD EPYC).", "VASP, BEEF-vdW relaxation, 2 runs (2 atoms, 3 steps): 48 s (1,458 k-points) and 69 s (3,456 k-points) on 16 vCPUs (Intel Xeon).", "VASP, BEEF-vdW single point with its error ensemble, 3 runs: from 30 s (2 atoms, 3,456 k-points) to 95 s (2 atoms, 2,560 k-points, spin-polarised) on 16 vCPUs, summing to 2.8 min.", "Together these used 80 vCPU-minutes."]}}